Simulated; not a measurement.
{"formula": "NbO2", "space_group": "I4_1/a", "property": "lattice thermal conductivity", "of": {"temperature_K": 300}, "method": {"name": "the phonons' Boltzmann equation with three-phonon, four-phonon and isotope scattering, and wave-like tunnelling between branches, on forces from r²SCAN", "program": "The DFT code, phono3py 4.13 and FourPhonon 1.3, with our own scripts for the force constants", "known_error": "In our test of r²SCAN near 300 K on 44 crystals that are bonded in three dimensions, it lay typically 13% above single crystals' measured values and 50% above polycrystals', and one in ten was off by a factor of 2."}, "notes": ["The conductivity is a mean over directions, for the perfect lattice as it is at 0 K, whether or not that survives to this temperature.", "The force constants were fitted to the forces in 36 randomly displaced supercells, with Born charges found by perturbation theory with r²SCAN.", "The strongest bonds set the cubic forces' share, which says little of a loosely held atom.", "The carriers' medians are weighted by the heat that each mode carries, and that of the free path needn't be the product of the other two. These medians follow whichever modes still carry the heat, so more scattering can raise them.", "Branches are counted from the lowest at each wavevector.", "The phonons' mesh has 90 wavevectors, and a listed mode's share of the heat is that of all its equivalent wavevectors together. The modes nearest Γ also stand for the longer waves that the mesh misses, so their shares, and those of the lowest frequencies, depend on the mesh.", "Tunnelling between branches is in the conductivity, and is left out of the shares of the heat and of the medians. Tunnelling isn't calculated again for any figure in grains, with one isotope or without four-phonon scattering.", "The grains' walls are taken to scatter every phonon.", "Wavevectors q are in the reciprocal axes of the conventional cell."], "values": {"conductivity_W_per_m_K": 6.2, "conductivity_by_axis_W_per_m_K": {"a": 5.5, "b": 5.5, "c": 7.8}, "isotopically_pure_conductivity_W_per_m_K": 6.2, "conductivity_in_100_nm_grains_W_per_m_K": 4.6, "lattice_thermal_diffusivity_mm2_per_s": 2.3, "isochoric_heat_capacity_MJ_per_m3_K": 2.71, "heat_carriers": {"median_free_path_nm": 26, "median_speed_km_per_s": 3.6, "median_lifetime_ps": 7.3, "percent_of_heat_capacity_that_carries_half_the_heat": 0.74}, "frequency_below_which_heat_is_carried_cm-1": {"50%": 82, "90%": 188}, "percent_of_heat_by_frequency_cm-1": {"0 to 50": 22, "50 to 100": 47, "100 to 150": 15, "150 to 200": 8, "200 to 250": 3, "250 to 300": 2, "over 300": 4}, "percent_of_heat_by_branch": {"1": 28, "2": 19, "3": 7, "4": 6, "5": 6, "6": 2, "7 to 144": 32}, "modes_that_carry_the_most_heat": [{"branch": 2, "at": "q = (1/3, 0, 0)", "equivalent_wavevectors": 4, "frequency_cm-1": 31, "speed_km_per_s": 3.6, "lifetime_ps": 50, "percent_of_heat": 6.7}, {"branch": 1, "at": "q = (1/3, 0, 1/5)", "equivalent_wavevectors": 8, "frequency_cm-1": 50, "speed_km_per_s": 3.7, "lifetime_ps": 20, "percent_of_heat": 6.0}, {"branch": 1, "at": "q = (1/3, 0, 0)", "equivalent_wavevectors": 4, "frequency_cm-1": 23, "speed_km_per_s": 2.8, "lifetime_ps": 68, "percent_of_heat": 5.3}, {"branch": 5, "at": "q = (0, 0, 1/5)", "equivalent_wavevectors": 2, "frequency_cm-1": 89, "speed_km_per_s": 7.6, "lifetime_ps": 11, "percent_of_heat": 4.6}, {"branch": 3, "at": "q = (1/3, 0, 0)", "equivalent_wavevectors": 4, "frequency_cm-1": 66, "speed_km_per_s": 7.6, "lifetime_ps": 7.3, "percent_of_heat": 4.2}, {"branch": 1, "at": "q = (1/3, 1/3, 1/5)", "equivalent_wavevectors": 8, "frequency_cm-1": 61, "speed_km_per_s": 3.6, "lifetime_ps": 15, "percent_of_heat": 3.7}, {"branch": 4, "at": "q = (1/3, 1/3, 0)", "equivalent_wavevectors": 4, "frequency_cm-1": 82, "speed_km_per_s": 6.5, "lifetime_ps": 8.8, "percent_of_heat": 3.5}, {"branch": 1, "at": "q = (0, 0, 1/5)", "equivalent_wavevectors": 2, "frequency_cm-1": 45, "speed_km_per_s": 3.9, "lifetime_ps": 27, "percent_of_heat": 3.1}], "heat_capacity_weighted_anharmonic_linewidth_percent_of_frequency": 2.4, "cubic_forces_at_classical_thermal_displacements_percent_of_harmonic": 16, "four_phonon_percent_of_heat_carrying_phonons_scattering": 4, "tunnelling_percent_of_conductivity": 18}, "measured": ["Measured on NbO2 (I41/a): thermal conductivity 2.9 W/(m K) (film, 52 nm, along c, 295 K, time-domain thermoreflectance).", "Measured on NbO2 (I41/a): thermal conductivity 3 W/(m K) (film, 68 nm, in the basal plane, 295 K, time-domain thermoreflectance)."], "structure": {"origin_choice": 2, "cell": {"a": 13.728, "c": 5.99}, "sites": [["Nb", "16f", 0.1139, 0.1244, 0.4736], ["Nb", "16f", 0.1251, 0.3845, 0.2206], ["O", "16f", 0.0127, 0.3742, 0.9897], ["O", "16f", 0.0259, 0.3757, 0.5032], ["O", "16f", 0.1251, 0.0129, 0.2572], ["O", "16f", 0.125, 0.0238, 0.7486]], "relaxed_in": "r²SCAN", "starting_structure": "a measured one from the Crystallography Open Database"}, "ground_state": {"method": "r²SCAN", "program": "dft", "energy_above_hull_meV_per_atom": 0, "magnetic_order": "none"}, "notes_on_the_results": {"notes": ["The conductivity would be 3% higher without four-phonon scattering, and unchanged in the relaxation-time approximation.", "Our own correction for the longest sound waves, which phono3py's mesh samples poorly, gives 15% of the conductivity.", "A separate calculation of its harmonic spectrum, by frozen waves, found no imaginary mode at its own wavevectors.", "The remaining notes are on the crystal's structure and ground state.", "At its size, the gap in r²SCAN is typically 20 to 40% too narrow, by our tests, and can be under half the real one."]}, "run_times": {"this_property": ["Drawing of randomly displaced supercells: 3 s on 4 vCPUs (AMD EPYC).", "r²SCAN single point, 40 runs: from 32 s (144 atoms, 4 k-points) to 15 min (240 atoms, 2×2×2 k-mesh) on 16 vCPUs, summing to 2.3 h.", "r²SCAN DFPT permittivity and Born charges with their ground state (48 atoms, 81 k-points, 160-point k-mesh for the field's response in a reduced basis): 9.4 min on 32 vCPUs (AMD EPYC).", "phono3py and FourPhonon, phonon Boltzmann transport with three-phonon scattering and randomly sampled four-phonon processes, after a fit of force constants to given forces (48 atoms, 90 three-phonon q-points): 6.9 min on 16 vCPUs (AMD EPYC).", "Together these used 44 vCPU-hours."]}}